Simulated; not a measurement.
{"formula": "NiCu", "space_group": "R-3m", "property": "plasma frequency and Fermi velocity", "method": {"name": "r²SCAN", "program": "The DFT code and BoltzTraP2 26.3.1", "known_error": "In our tests on 28 metals, its plasma frequencies missed the measured ones by 13% in the median and were mostly too high, most of all in the magnets Fe and FeSn, at 1.7 and 2.6 times the measured."}, "notes": ["BoltzTraP2 interpolated the bands from 515 irreducible k-points. The sums over the Fermi surface are at 300 K, without spin–orbit coupling. The plasma frequency is Drude's, unscreened. All electrons are taken to have one mean free path λ, which isn't calculated. Correlations that make electrons heavier are left out.", "These are the figures of the magnetic order that is given, and can change much with that order."], "caution": "The crystal's structure or ground state is in some doubt; see the notes after the results.", "values": {"plasma_frequency_eV": 5.7, "rms_fermi_velocity_1e5_m_per_s": 4.94, "resistivity_times_mean_free_path_1e-16_ohm_m2": 7.81, "lowest_plasma_frequency_eV": 5.25, "highest_plasma_frequency_eV": 5.92, "resistivity_times_mean_free_path_along_best_axis_1e-16_ohm_m2": 7.07, "resistivity_times_mean_free_path_along_worst_axis_1e-16_ohm_m2": 9.86}, "structure": {"cell": {"a": 2.481, "c": 12.243}, "sites": [["Ni", "3a", 0, 0, 0], ["Cu", "3b", 0, 0, 0.5]], "relaxed_in": "r²SCAN", "starting_structure": "a calculated one from the Materials Project"}, "ground_state": {"method": "r²SCAN", "program": "dft", "energy_above_hull_meV_per_atom": 39, "magnetic_order": "antiferromagnetic", "kind_of_order_is_decided_in_this_method": false}, "notes_on_the_results": {"notes": ["The plasma frequency is 5.92 eV in the ab plane and 5.25 along c, with a root mean square of 5.70. On their own k-mesh, these sums have 0.55 states per eV and atom at the Fermi level.", "The resistivity times λ is 7.07 × 10⁻¹⁶ Ω m² in the ab plane and 9.86 along c, with a harmonic mean of 7.81.", "The remaining notes are on the crystal's structure and ground state.", "The magnetic order is undecided, since the lowest states are too close to rank with confidence. DFT often gives a metal weak moments that the real one lacks, so this one's may not be real."]}, "run_times": {"this_property": ["r²SCAN single point with band energies, 3 runs (4 atoms, 5,292 k-points, spin-polarised): from 20 s (bands at 198 k-points) to 39 s (bands at 320 k-points) on 4 vCPUs, summing to 90 s.", "BoltzTraP2, band interpolation and Boltzmann transport, 2 runs (4 atoms, 16 bands): 28 s (198 irreducible k-points) and 33 s (515 irreducible k-points) on 4 vCPUs (AMD EPYC).", "Together these used 10 vCPU-minutes."]}}